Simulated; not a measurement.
{"formula": "CaMg2MoN4", "space_group": "Pmn2_1", "property": "refractive index and optical absorption", "method": {"name": "r²SCAN by independent particles, moved to HSE06's gap, without excitons, local fields, phonons or spin–orbit coupling", "program": "dft", "known_error": "In our tests on 54 crystals with direct gaps over 1.2 eV, it missed the refractive index measured below the gap by 3% on average, while Abbe numbers were about a quarter too high, and absorption near the edge was often only half the measured."}, "notes": ["Coordinates of k are in the reciprocal axes of the conventional cell.", "The remaining notes are on the crystal's structure and ground state.", "The gap in r²SCAN is typically 20 to 30% too narrow, by our tests."], "structure": {"cell": {"a": 7.186, "b": 5.843, "c": 5.317}, "sites": [["Ca", "2a", 0, 0.1676, 0], ["Mg", "4b", 0.2464, 0.3306, 0.4831], ["Mo", "2a", 0, 0.8128, 0.4731], ["N", "2a", 0, 0.1317, 0.5379], ["N", "2a", 0, 0.7837, 0.1267], ["N", "4b", 0.2117, 0.6689, 0.5936]], "relaxed_in": "r²SCAN", "starting_structure": "a calculated one from the Alexandria database"}, "values": {"refractive_index_at_long_wavelengths": 2.28, "electronic_permittivity": 5.21, "refractive_index_at_589_nm": 2.38, "refractive_index_at_589_nm_by_polarisation": {"along a": 2.39, "along b": 2.37, "along c": 2.38}, "birefringence_at_long_wavelengths": 0.012, "birefringence_at_589_nm": 0.013, "abbe_number": 18, "onset_of_direct_absorption_at_1_per_μm_eV": 4.29, "onset_above_band_gap_eV": 0.16, "onset_of_direct_absorption_at_10_per_μm_eV": 4.31, "direct_absorption_at_589_nm_per_μm": 0, "efficiency_of_an_ideal_solar_cell_0.5_μm_thick_by_direct_absorption_percent": 0.0}, "ground_state": {"method": "r²SCAN", "program": "dft", "energy_above_hull_meV_per_atom": 1, "magnetic_order": "none"}, "notes_on_the_results": {"notes": ["Every transition is moved up by 0.79 eV, which makes the least direct gap 4.29 eV, as in HSE06. The band gap in HSE06 is 4.12 eV, and without phonons nothing is absorbed between the two.", "The transition across r²SCAN's least direct gap, at a point near k = (0.5, 0.25, 0.46), is weak: its Kane energy 2|p|²/m is 0.80 eV, as a mean over polarisations (1.1 along a, 0.40 along b and 0.86 along c). Several states lie at each end, and the Kane energy is summed over those at one end. The first transition at that point whose mean Kane energy is 1 eV or more lies 0.17 eV higher. But absorption is strong just above that gap, so the transition across the least direct gap doesn't describe the edge.", "Up to 11 eV, the mean ε₂, smoothed, has peaks of 7.0 at 5.0 eV, 7.1 at 6.5 eV and 9.2 at 7.7 eV.", "The onsets share the error of HSE06's gap. In our tests on crystals other than halides to which it gave 4 to 6 eV, HSE06 missed 14 measured band gaps by 0.4 eV on average, nearly always too narrow, and 28 edges of absorption by as much, either way."]}, "run_times": {"this_property": ["HSE06 single point with band energies (16 atoms, 36 k-points, bands at 9 k-points): 36 s on 16 vCPUs (AMD EPYC).", "r²SCAN single point with independent-particle optics, 2 runs (16 atoms, 72 k-points): 27 s (1 k-point for the optics, 46 empty bands) and 3.9 min (69 empty bands) on 4 vCPUs (AMD EPYC).", "Together these used 27 vCPU-minutes."]}}